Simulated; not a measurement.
{"formula": "GaSb", "space_group": "F-43m", "property": "sound speeds, the Debye temperature, and rough estimates of the thermal conductivity", "method": {"name": "Christoffel's equation for sound, starting from the crystal as relaxed in OFR2", "program": "VASP 6.6.1", "run_in": "OFR2", "by_quantity": ["Debye temperature, longitudinal speed of sound, transverse speed of sound: OFR2, from the elastic constants"], "in_general": "The elastic constants, from strained cells in the ground state's own method, give the speeds and the Debye temperature. Cahill's model gives the conductivity of a glass, and Slack's formula a rough one for the crystal, with no scattering calculated and the anharmonicity guessed from Poisson's ratio. In our test on 51 measured crystals, with r²SCAN's elastic constants, Slack's was typically off by a factor of 2.6, either way. The ground state's own program gives the stresses. Our own scripts fit the elastic constants to them, and apply the published formulas."}, "structure": {"cell": {"a": 6.087}, "sites": [["Ga", "4a", 0, 0, 0], ["Sb", "4c", 0.25, 0.25, 0.25]], "relaxed_in": "OFR2", "starting_structure": "a calculated one from the Materials Project"}, "values": {"longitudinal_sound_speed_of_a_polycrystal_in_km/s": 4.36, "shear_sound_speed_of_a_polycrystal_in_km/s": 2.43, "Debye_mean_of_the_sound_speeds_in_km/s": 2.69, "highest_sound_speed_in_any_direction_in_km/s": 4.6, "lowest_sound_speed_in_any_direction_in_km/s": 2.04, "acoustic_impedance_of_a_polycrystal_in_MRayl": 24.6, "Debye_temperature_from_the_elastic_constants_in_K": 263, "least_lattice_thermal_conductivity_at_300_K_by_Cahill's_model_in_W/(m_K)": 0.53, "lattice_thermal_conductivity_at_300_K_by_Slack's_formula_in_W/(m_K)": 13.4}, "notes_on_the_results": {"notes": ["Sound, from the elastic constants by VASP's OFR2: in a polycrystal 4.36 km/s lengthwise and 2.43 in shear, from a bulk modulus of 62.7 GPa, a shear modulus of 33.4 GPa and a density of 5.64 g/cm³. Its acoustic impedance is 24.6 MRayl.", "The three waves' speeds in km/s are 4.08, 2.74 and 2.74 along a. Over all directions they range from 2.04 to 4.60.", "Debye temperature: 263 K, from a mean speed of 2.69 km/s, which is over the single crystal's directions and weights the slowest waves most.", "Cahill's model gives 0.53 W/(m K) at 300 K for the conductivity that its lattice would have as a glass, which is roughly the least that it could have.", "Slack's formula gives 13 W/(m K) at 300 K, for 2 atoms in the primitive cell and a Grüneisen parameter of 1.62, which is only guessed from Poisson's ratio, 0.27. No scattering of phonons was calculated."]}, "run_times": {"this_calculation": ["The learned potential PET-OMat, finite-difference Hessian to precondition DFT's relaxation, 2 runs (2 atoms): 9 s each on 4 vCPUs (AMD EPYC).", "VASP, OFR2 relaxation in a fixed cell for the elastic constants, 2 runs (2 atoms, 19×19×19 k-mesh): 3.2 min (3 steps) and 4.8 min (2 steps) on 32 vCPUs (AMD EPYC).", "Together these used 4.3 vCPU-hours."]}}